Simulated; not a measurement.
{"formula": "ZrFe2", "space_group": "Fd-3m", "property": "the elastic constants, and the bulk, shear and Young's moduli", "method": {"name": "small strains, starting from the crystal as relaxed in RPBE", "program": "our DFT code", "run_in": "RPBE", "as_run": ["Our DFT code strained the relaxed crystal, in RPBE."], "in_general": "The cell is strained slightly along each independent direction, its atoms are relaxed, and the elastic constants are read from the stresses, in the ground state's own method and magnetic order. The moduli are Hill's means for a dense polycrystal at 0 K. They say how a perfect crystal gives at first, and nothing of when it yields or breaks. Our DFT code, VASP or ABINIT gives the forces and stresses, and our own scripts fit the constants to them. Outside our DFT code they also relax the atoms, and they correct VASP's stress for its cutoff."}, "notes": ["Our DFT code strained the relaxed crystal, in RPBE."], "structure": {"origin_choice": 2, "cell": {"a": 7.102}, "sites": [["Zr", "8a", 0.125, 0.125, 0.125], ["Fe", "16d", 0.5, 0.5, 0.5]], "relaxed_in": "RPBE", "starting_structure": "a measured one from the Crystallography Open Database"}, "values": {"bulk_modulus_in_GPa": 134, "shear_modulus_in_GPa": 72, "Young's_modulus_in_GPa": 184}, "notes_on_the_results": {"notes": ["Elastic constants in GPa (atoms relaxed under strains of about 2%): C₁₁ = 212, C₁₂ = 95.5, C₄₄ = 83.3.", "A polycrystal, by Hill's mean: bulk modulus 134 GPa, shear modulus 72.2 GPa, Young's modulus 184 GPa, Poisson's ratio 0.27."]}, "run_times": {"this_calculation": ["Our DFT code, RPBE relaxation in a fixed cell for the elastic constants, 3 runs (6 atoms, 14×14×14 k-mesh, spin-polarised): from 15 s (1 step) to 45 s (3 steps) on 16 vCPUs (AMD EPYC), summing to 1.7 min."]}}